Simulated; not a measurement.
{"formula": "Na6NiBr6Cl2", "space_group": "Fm-3m", "property": "magnetic ground state among collinear orders", "method": {"name": "r²SCAN+U+rVV10 (U = 2.4 eV on Ni)", "program": "dft", "known_error": "On oxides and halides with a U in our tests, it told rightly whether a magnet has a net moment or is an antiferromagnet in 158 of 184, missed measured ordered moments by 0.3 μB on average, and gave an order to 10 of 11 that really have none. Its competing phases and elements may have used any of our builds. Put on one zero, their energies agreed within 0.13 meV per atom in nine of ten, but about one magnetic run in fifty ended in another state."}, "notes": ["The moments are spins alone, and a site's is that within a sphere whose radius is about 0.4 of its atom's shortest bond.", "In our tests on five chlorides and bromides, the gap in r²SCAN with a U was up to 1.5 eV too narrow."], "caution": "Some of these results are doubtful; see the notes after them.", "values": {"magnetic_order": "antiferromagnetic", "kind_of_order_is_decided_in_this_method": true, "net_moment_μB_per_formula_unit": 0.0, "site_moments_μB": {"Ni": [1.66, -1.66], "Br": [0.04, -0.04]}, "list_of_orders": [{"order": "the ground state's order (spins opposed in 2/3 of the Ni–Ni pairs at 8.11 Å)", "energy_meV_per_magnetic_atom": -1.7}, {"order": "spins opposed in half of the Ni–Ni pairs at 8.11 Å", "energy_meV_per_magnetic_atom": -1.3}, {"order": "parallel spins", "energy_meV_per_magnetic_atom": 0}, {"order": "no moments", "energy_meV_per_magnetic_atom": 2135}]}, "structure": {"cell": {"a": 11.476}, "sites": [["Na", "24d", 0, 0.25, 0.25], ["Ni", "4a", 0, 0, 0], ["Br", "24e", 0.2271, 0, 0], ["Cl", "8c", 0.25, 0.25, 0.25]], "relaxed_in": "r²SCAN+U+rVV10 (U = 2.4 eV on Ni)", "starting_structure": "a calculated one, made by putting other elements into a structure from the Materials Project or the Crystallography Open Database and relaxing it with the learned potential PET-OMat"}, "ground_state": {"method": "r²SCAN+U+rVV10", "program": "dft", "energy_above_hull_meV_per_atom": 24}, "notes_on_the_results": {"notes": ["By their coarse meshes of k-points, the list's energies can be several meV off.", "Spins are opposed in 2/3 of the Ni–Ni pairs at 8.11 Å and in none at 11.48 Å. The spins form alternating (100) layers, 5.7 Å apart. With its spins parallel, the net moment is 2.00 μB per formula unit, which counts the spin outside the spheres too. The spins lie 8.1 Å or more apart and hardly couple, so they would be paramagnetic at all but the lowest temperatures.", "This is the lowest state found from four collinear starts. The list's distances and energies, per Ni, are from rougher runs with fewer k-points, on the structure relaxed from parallel spins. With the full k-points, and relaxed only where that promised a gain, this state lies 1.7 meV per Ni below parallel spins. Relaxing this order promised next to no gain, so its structure is the one to which the parallel start relaxed. In the list, the state at +2135 is a metal."]}}